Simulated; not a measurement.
{"formula": "Co2Ga2Sn", "space_group": "P-3m1", "property": "plasma frequency and Fermi velocity", "method": {"name": "r²SCAN", "program": "The DFT code and BoltzTraP2 26.3.1", "known_error": "In our tests on 28 metals, its plasma frequencies missed the measured ones by 13% in the median and were mostly too high, most of all in the magnets Fe and FeSn, at 1.7 and 2.6 times the measured."}, "notes": ["BoltzTraP2 interpolated the bands from 2771 irreducible k-points. The sums over the Fermi surface are at 300 K, without spin–orbit coupling, averaged over magnetic domains. The plasma frequency is Drude's, unscreened. All electrons are taken to have one mean free path λ, which isn't calculated. Correlations that make electrons heavier are left out.", "These are the figures of the magnetic order that is given, and can change much with that order.", "The remaining notes are on the crystal's structure and ground state.", "r²SCAN puts the magnetic metals Cr, Fe and Co too low in energy beside many of their compounds, so one that has been made can seem unstable, most of all where that element is among its competing phases. r²SCAN puts grey tin, the reference for Sn, about 0.1 eV per atom too far below white tin, the metal (against the real difference in Mehl et al., arXiv:2010.07168). So a metal's formation energy can be about 0.1 eV too high for each Sn atom, as our fit to measured intermetallics also finds, with a wide scatter. That changes its energy above the hull only where elemental Sn is a competing phase.", "r²SCAN can give a metal moments that are too large, or that the real one lacks, and can choose the wrong order."], "caution": "The crystal's structure or ground state is in some doubt; see the notes after the results.", "structure": {"cell": {"a": 4.2, "c": 4.875}, "sites": [["Co", "2d", "1/3", "2/3", 0.143], ["Ga", "2d", "1/3", "2/3", 0.6332], ["Sn", "1a", 0, 0, 0]], "relaxed_in": "r²SCAN", "starting_structure": "a guess, made by putting other elements into a known structure and scaling its cell"}, "values": {"plasma_frequency_eV": 3.34, "rms_fermi_velocity_1e5_m_per_s": 3.46, "resistivity_times_mean_free_path_1e-16_ohm_m2": 16.3, "lowest_plasma_frequency_eV": 3.29, "highest_plasma_frequency_eV": 3.37, "resistivity_times_mean_free_path_along_best_axis_1e-16_ohm_m2": 16.0, "resistivity_times_mean_free_path_along_worst_axis_1e-16_ohm_m2": 16.9}, "ground_state": {"method": "r²SCAN", "program": "dft", "energy_above_hull_meV_per_atom": 126, "magnetic_order": "antiferromagnetic"}, "notes_on_the_results": {"notes": ["The plasma frequency is 3.37 eV in the ab plane and 3.29 along c, with a root mean square of 3.34.", "The resistivity times λ is 16.0 × 10⁻¹⁶ Ω m² in the ab plane and 16.9 along c, with a harmonic mean of 16.3.", "The remaining notes are on the crystal's structure and ground state.", "In its magnetic order, a distortion strains the crystal by up to 0.4% and shifts atoms by up to 0.01 Å, which is averaged out in the structure that is given."]}, "run_times": {"this_property": ["r²SCAN single point with band energies, 11 runs (10 atoms, 576 k-points, spin-polarised): from 25 s (bands at 147 k-points) to 57 s (bands at 693 k-points) on 16 vCPUs (AMD EPYC), summing to 7.2 min.", "BoltzTraP2, band interpolation and Boltzmann transport, 4 runs (10 atoms, 12 bands): from 4 s (147 irreducible k-points) to 31 s (2,771 irreducible k-points) on 4 vCPUs (AMD EPYC), summing to 47 s.", "Together these used 2.0 vCPU-hours."]}}